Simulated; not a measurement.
{"formula": "WMoS4", "space_group": "Cmm2", "property": "thermal expansion", "method": {"name": "harmonic phonons by finite displacements in r²SCAN+rVV10", "program": "Our DFT code for the forces and phonopy 4.13 for the interpolation, with our own scripts for the force constants and sums", "known_error": "In our tests of r²SCAN, 11 of 136 crystals with a measured structure had an imaginary mode, and in 7 crystals whose lowest mode was at 20i to 73i cm⁻¹, VASP's lay within 9 cm⁻¹ of it."}, "notes": ["Wavevectors q are in the reciprocal axes of the conventional cell. After ≡ comes the shortest equivalent one.", "The values leave out spin–orbit coupling."], "caution": "The crystal's structure or ground state is in some doubt; see the notes after the results.", "structure": {"cell": {"a": 3.179, "b": 12.644, "c": 5.488}, "sites": [["W", "2a", 0, 0, 0], ["Mo", "2b", 0, 0.5, 0.4978], ["S", "4e", 0, 0.1233, 0.3318], ["S", "4e", 0, 0.3769, 0.833]], "relaxed_in": "r²SCAN+rVV10", "starting_structure": "a calculated one from the Open Quantum Materials Database"}, "values": {"mean_linear_expansion_at_300_K_1e-6_per_K": null}, "ground_state": {"method": "r²SCAN+rVV10", "program": "our DFT code", "energy_above_hull_meV_per_atom": 3, "magnetic_order": "none"}, "notes_on_the_results": {"notes": ["No expansion was calculated, since the quasi-harmonic approximation needs every phonon to be real.", "There are imaginary modes at 1 of the 12 wavevectors that were calculated. The lowest calculated mode is 19i cm⁻¹ at the zone-boundary point q = (1, 0, 0) ≡ (0, 1, 0). It has 45% of its kinetic energy on W, 32% on S and 24% on Mo, and moves the atoms mostly along c. So the crystal would probably distort at 0 K, unless zero-point motion prevents it. Heat can make such a structure stable, which harmonic phonons can't show.", "The remaining notes are on the crystal's structure and ground state.", "At its size, the gap in r²SCAN+rVV10 is typically 20 to 40% too narrow, by our tests, and can be under half the real one."]}, "run_times": {"this_property": ["Our DFT code, r²SCAN+rVV10 single point, 13 runs (6 atoms, 288 k-points): 13 to 19 s each on 4 vCPUs (AMD EPYC), summing to 3.4 min.", "Our DFT code, r²SCAN+rVV10 single point, 81 runs: from 8 s (12 atoms, 144 k-points) to 52 s (36 atoms, 48 k-points) on 16 vCPUs, summing to 30 min.", "Our DFT code, r²SCAN DFPT permittivity and Born charges with their ground state (6 atoms, 160 k-points, further k-points of its own for the field's response): 11 s on 16 vCPUs (AMD EPYC).", "phonopy, phonon spectrum and thermal properties from given force constants (6 atoms): 2 s on 4 vCPUs (AMD EPYC).", "phonopy, phonon density of states from given force constants (6 atoms): 2 s on 4 vCPUs (Intel Xeon).", "Together these used 8.3 vCPU-hours."]}}